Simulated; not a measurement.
{"formula": "Er3O2F5", "space_group": "Pnma", "property": "large polarons", "method": {"name": "r²SCAN, by Fröhlich's model and Feynman's solution of it, from the band masses, the Born charges and the vibrations at Γ", "program": "our DFT code", "known_error": "In our tests on six simple semiconductors and halides, the electrons' coupling lay within 20% of the value that follows from measurements in five (listed by Devreese, arXiv:cond-mat/0004497) and was half of it in CuCl (whose measured phonon we took from memory), and holes, edges of d or f bands and compounds of Pb, Bi or Po weren't tested; none of those tests used our PAW files with 4f in the core."}, "notes": ["With 4f held in the core, the band edges are those of the other electrons, and the real crystal may have a 4f level between them.", "Masses are in electron masses, at the polar phonons' energy from each band edge, and α is the Fröhlich coupling. The model leaves out short-range forces, which can trap a carrier whatever its α.", "The remaining notes are on the crystal's structure and ground state.", "Er is calculated as trivalent, with its 4f electrons held in the core, so their moment and levels are left out. Its PAW file is pslibrary's, regenerated with an added f projector that was set by agreement with VASP.", "The gap in r²SCAN is usually too narrow, but the 4f levels that are left out, above all Pr's and Tb's, can really lie inside a wide gap, and make the real one narrower still."], "caution": "Some of these results are doubtful; see the notes after them.", "values": {"electron_frohlich_coupling": 3.22, "electron_polaron_binding_meV": 174, "electron_polaron_mass_m_e": 1.1, "hole_frohlich_coupling": 9.19, "hole_polaron_binding_meV": null, "hole_polaron_mass_m_e": null, "mean_longitudinal_polar_phonon_meV": 52}, "structure": {"cell": {"a": 5.557, "b": 16.897, "c": 5.294}, "sites": [["Er", "4c", 0.2383, 0.25, 0.0415], ["Er", "8d", 0.1737, 0.0972, 0.4622], ["O", "8d", 0.0378, 0.6684, 0.7973], ["F", "4c", 0.1134, 0.25, 0.6385], ["F", "8d", 0.115, 0.5137, 0.7158], ["F", "8d", 0.1646, 0.6261, 0.3269]], "relaxed_in": "r²SCAN", "starting_structure": "a calculated one from the Materials Project"}, "ground_state": {"method": "r²SCAN", "program": "our DFT code", "energy_above_hull_meV_per_atom": 0, "magnetic_order_without_4f_moments": "none"}, "notes_on_the_results": {"notes": ["ε∞ is 2.91 and ε₀ is 11.8, and 1/ε∞ − 1/ε₀, as a mean over directions, is 0.256. The longitudinal polar modes that screen most lie between 25 and 76 meV. One mean stands for them only roughly.", "Electrons, at Γ: the conductivity mass is 0.55, and α uses ⟨√m⟩² = 0.55. Summed over the polar modes, α is 3.22, and with a mean phonon of 52 meV the length √(ħ/2mω) is 11.6 Å. The polaron is bound by 174 meV, and its mass is 1.1.", "Holes, at Γ: the conductivity mass is 2.3, and α uses ⟨√m⟩² = 4.2, over 2 bands. Summed over the polar modes, α is 9.19, and with a mean phonon of 50 meV the length √(ħ/2mω) is 4.3 Å. The polaron is bound by 593 meV, and its mass is 2100. With the band's anisotropy, the coupling is taken to add to the polaron's mass as α = 15.39 would in a round band. The bands' mixing, which is left out, would make the polaron heavier. By direction and band, the masses run from about 0.77 to 27 or more, so one mass stands for them only roughly. The polaron's binding and mass count as no value, since so strongly coupled a carrier may well trap itself and hop, which a large polaron's model doesn't describe."]}, "run_times": {"this_property": ["Our DFT code, r²SCAN DFPT Γ-point phonons, permittivity and Born charges with their ground state (40 atoms, 18 k-points): 13 min on 16 vCPUs (AMD EPYC).", "Our DFT code, r²SCAN single point with band energies (40 atoms, 18 k-points, bands at 56 k-points): 41 s on 16 vCPUs (Intel Xeon).", "Together these used 3.6 vCPU-hours."]}}